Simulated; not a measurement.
{"formula": "Cu3Mo2O8(OH)2", "space_group": "P-1", "property": "relaxed structure and formation energy", "method": {"name": "r²SCAN", "program": "dft", "known_error": "On oxides and halides in our tests, it missed measured formation enthalpies by 0.07 eV per atom and volumes by 1% on average. Its competing phases and elements may have used one too. Put on one zero, their energies agreed within 0.13 meV per atom in nine of ten, but about one magnetic run in fifty ended in another state."}, "notes": ["The hull is built from a list of measured and predicted phases of these elements, in the same method. Most of those were relaxed by a learned potential and then loosely by DFT, which in a few left the potential's cell as it was.", "In our tests the cohesive energies of 22 transition metals missed by 0.4 eV per atom on average, and a compound carries its elements' errors in proportion.", "A label such as Cu1 counts that element's sites, in the structure's order.", "The formation energy is relative to fcc Cu, bcc Mo, O₂ molecules and H₂ molecules.", "Its gap is called direct or indirect in the zone of the magnetic cell, which is twice as large as the crystal's primitive cell and folds its bands.", "r²SCAN can choose the wrong magnetic order, or give one to a crystal that really has none."], "caution": "Some of these results are doubtful; see the notes after them.", "values": {"formation_energy_eV_per_atom": -1.442, "energy_above_hull_meV_per_atom": 0, "cohesive_energy_eV_per_atom": 4.74, "band_gap_eV": 1.28, "gap_is_direct": true, "least_direct_gap_eV": 1.28, "density_g_per_cm3": 4.36, "volume_Å3_per_atom": 12.19, "magnetic_order": "antiferromagnetic", "kind_of_order_is_decided_in_this_method": true, "net_moment_μB_per_formula_unit": 0.0, "dimensions_of_bonding": 3, "is_polar": false, "nearest_neighbours_Å": {"O–H": 0.97, "Mo–O": 1.75, "Cu–O": 1.92}, "neighbours": {"Cu1 and Cu2": "6 O (4 at 1.92 to 1.99 and 2 at 2.27 to 2.50 Å) [CuO₆ octahedron, uneven bonds, angles 72 to 111°]", "Mo": "4 O at 1.75 to 1.79 Å [MoO₄ tetrahedron]", "O1": "1 Mo at 1.79 Å and 2 Cu at 1.92 and 2.50 Å", "O2": "1 H at 0.97 Å and 3 Cu (1 at 1.98 and 2 at 1.99 Å)", "O3 and O5": "1 Mo at 1.76 to 1.78 Å and 1 Cu at 1.92 to 1.93 Å (Mo–O–Cu 138 to 147°)", "O4": "1 Mo at 1.75 Å and 2 Cu at 2.27 and 2.42 Å", "H": "1 O at 0.97 Å, facing 1 O at 2.10 Å (O–H···O 148°)"}, "shortest_distances_of_other_pairs_Å": {"Cu–Cu": 3.04, "Cu–Mo": 3.37}, "lowest_mixture_of_other_formulas": [{"formula": "CuMoO4", "space_group": "P-1", "share_of_atoms": 0.706, "formation_energy_eV_per_atom": -1.65, "structure_is_from": "the Materials Project"}, {"formula": "H2O", "space_group": "Cmc2_1", "share_of_atoms": 0.176, "formation_energy_eV_per_atom": -1.045, "structure_is_from": "the Materials Project"}, {"formula": "CuO", "space_group": "C2/c", "share_of_atoms": 0.118, "formation_energy_eV_per_atom": -0.771, "structure_is_from": "the Materials Project"}], "energy_above_that_mixture_meV_per_atom": -3}, "measured": ["Measured at an unlisted temperature: a = 5.351 Å, b = 5.576 Å, c = 7.618 Å, α = 103.81°, β = 106.34° and γ = 97.23° (Senchyk et al., Inorganic Chemistry, 2014; COD 4341497). The relaxed volume is the same. In the measured cell, the relaxed fractional coordinates put every atom but H within 0.10 Å of its measured place, and every H within 0.21 Å. A measured place of H is often rough, above all where it was found with X-rays, which hardly see H and put it too near the atom that it is bonded to.", "Measured on Cu3(MoO4)2(OH)2 (lindgrenite, P21/c): density 4.31 g/cm³ (single crystal, calculated from unit cell, X-ray).", "Measured on Cu3(MoO4)2(OH)2 (lindgrenite, P21/c): density 4.26 g/cm³ (single crystal, measured specific gravity).", "Measured on Cu3(MoO4)2(OH)2 (lindgrenite, P21/c): density 4.29 g/cm³ (calculated from measured unit cell, X-ray cell).", "Measured: volume 12.19 Å³/atom (296 K, diffraction)."], "structure": {"cell": {"a": 5.385, "b": 5.59, "c": 7.547, "alpha": 103.6, "beta": 106.34, "gamma": 97.33}, "sites": [["Cu", "1a", 0, 0, 0], ["Cu", "2i", 0.2216, 0.5862, 0.1925], ["Mo", "2i", 0.3203, 0.7789, 0.6922], ["O", "2i", 0.0371, 0.7924, 0.7708], ["O", "2i", 0.1079, 0.3196, 0.9413], ["O", "2i", 0.2248, 0.7619, 0.4457], ["O", "2i", 0.4354, 0.9516, 0.1723], ["O", "2i", 0.4423, 0.5068, 0.7299], ["H", "2i", 0.2308, 0.3168, 0.868]], "relaxed_in": "r²SCAN", "before_relaxation": {"source": "a measured one from the Crystallography Open Database", "space_group": "P-1", "cell": {"a": 5.351, "b": 5.576, "c": 7.618, "alpha": 103.81, "beta": 106.34, "gamma": 97.23}, "sites": [["Cu", "1a", 0, 0, 0], ["Cu", "2i", 0.2137, 0.5827, 0.1939], ["Mo", "2i", 0.3171, 0.7808, 0.6886], ["O", "2i", 0.0368, 0.7856, 0.7716], ["O", "2i", 0.1126, 0.3178, 0.9428], ["O", "2i", 0.2157, 0.7682, 0.4463], ["O", "2i", 0.4422, 0.9471, 0.1749], ["O", "2i", 0.4451, 0.5116, 0.7198], ["H", "2i", 0.2021, 0.3334, 0.8775]]}}, "notes_on_the_results": {"notes": ["DFT reaches this structure both by itself and after a learned potential has taken the relaxation's first steps. No distortion of lower symmetry was looked for, except any that an order of spins or orbitals brings, so the crystal may be unstable against one.", "Through its 6 O, Cu1 shares edges with 4 Cu, and corners with 4 Mo. Through its 6 O, Cu2 shares edges with 3 Cu, and corners with 4 Mo. Through its 4 O, Mo shares corners with 6 Cu.", "Another structure of this formula, a measured one (COD 9009321) in space group P2_1/c, lies 2 meV per atom below the crystal, which counts as a tie, and has nearly the same volume.", "Without a U, the gap in r²SCAN of a compound with moments on an open d shell can be several times too narrow."]}, "run_times": {"relaxation_and_ground_state": ["r²SCAN single point, 27 runs (spin-polarised): from 7 s (17 atoms, 48 k-points, light settings) to 50 s (17 atoms, 240 k-points) on 16 vCPUs (AMD EPYC), summing to 7.1 min.", "r²SCAN single point (17 atoms, 48 k-points, light settings): 10 s on 4 vCPUs (AMD EPYC).", "r²SCAN relaxation, 5 runs (spin-polarised): from 15 s (17 atoms, 48 k-points, 6 steps) to 37 s (34 atoms, 24 k-points, 6 steps) on 16 vCPUs (AMD EPYC), summing to 2.0 min.", "r²SCAN single point with band energies, 3 runs (34 atoms, 120 k-points, spin-polarised): from 52 s (bands at 30 k-points) to 69 s (bands at 113 k-points) on 16 vCPUs (AMD EPYC), summing to 3.0 min.", "Together these used 3.2 vCPU-hours."]}}